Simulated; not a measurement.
{"formula": "WCo5Pt6", "space_group": "Cmmm", "property": "magnetic ground state among collinear orders", "method": {"name": "r²SCAN", "program": "dft", "known_error": "On metals of V to Ni other than oxides and halides in our tests, it told rightly whether a magnet has a net moment or is an antiferromagnet in 82 of 96, made strong magnets' net moments 14% too large on average, and gave moments to 13 of 22 that have no magnetic order. Its competing phases and elements may have used any of our builds. Put on one zero, their energies agreed within 0.13 meV per atom in nine of ten, but about one magnetic run in fifty ended in another state."}, "notes": ["The moments are spins alone, and a site's is that within a sphere whose radius is about 0.4 of its atom's shortest bond.", "A label such as Co1 counts that element's sites, in the structure's order.", "The values with spin–orbit coupling rest on a further run, with no atom moved and the spins started along c. All the others leave it out.", "Moments that are too large can reverse the polarisation's sign, as they do in iron.", "r²SCAN puts the magnetic metals Cr, Fe and Co too low in energy beside many of their compounds, so one that has been made can seem unstable, most of all where that element is among its competing phases.", "In our tests r²SCAN made most magnetic metals' net moments too large, a few by over half. A weak moment can be several times too large, and even a large one may not be real."], "caution": "Some of these results are doubtful; see the notes after them.", "values": {"magnetic_order": "ferrimagnetic", "kind_of_order_is_decided_in_this_method": true, "net_moment_μB_per_formula_unit": 3.03, "magnetisation_T": 0.21, "site_moments_μB": {"W": 0.07, "Co1": 2.15, "Co2": -1.96, "Co3": 2.19, "Pt1": 0.11, "Pt2": 0.06}, "spin_polarisation_at_fermi_level_percent": -31, "with_spin_orbit": {"sizes_of_spin_moments_μB": {"Co": {"from": 1.95, "to": 2.17}}, "net_spin_moment_μB_per_formula_unit": 3.03}, "without_it_on_the_same_k_points": {"sizes_of_spin_moments_μB": {"Co": {"from": 1.97, "to": 2.18}}, "net_spin_moment_μB_per_formula_unit": 2.98}, "list_of_orders": [{"order": "parallel spins", "energy_meV_per_magnetic_atom": 0}, {"order": "the ground state's order (spins opposed in none of the Co1–Co3 pairs at 2.68 Å, none of the Co3–Co3 pairs at 2.70 Å, none of the Co2–Co2 pairs at 2.74 Å and all of the Co2–Co3 pairs at 3.79 Å)", "energy_meV_per_magnetic_atom": 3.2}, {"order": "spins opposed in none of the Co1–Co3 pairs at 2.68 Å, none of the Co3–Co3 pairs at 2.70 Å, none of the Co2–Co2 pairs at 2.74 Å and half of the Co2–Co3 pairs at 3.79 Å", "energy_meV_per_magnetic_atom": 13.5}, {"order": "spins opposed in all of the Co1–Co3 pairs at 2.68 Å, all of the Co3–Co3 pairs at 2.70 Å, all of the Co2–Co2 pairs at 2.74 Å and all of the Co2–Co3 pairs at 3.79 Å", "energy_meV_per_magnetic_atom": 75}]}, "structure": {"cell": {"a": 3.814, "b": 11.551, "c": 7.462}, "sites": [["W", "2a", 0, 0, 0], ["Co", "2d", 0, 0, 0.5], ["Co", "4i", 0, 0.337, 0], ["Co", "4j", 0, 0.3335, 0.5], ["Pt", "4l", 0, 0.5, 0.2528], ["Pt", "8n", 0, 0.1678, 0.2485]], "relaxed_in": "r²SCAN", "starting_structure": "a calculated one from the Alexandria database"}, "ground_state": {"method": "r²SCAN", "program": "dft", "energy_above_hull_meV_per_atom": 27}, "notes_on_the_results": {"notes": ["By their coarse meshes of k-points, the list's energies can be several meV off.", "The polarisation is averaged over about 0.1 eV, and is negative since it favours the minority spin.", "Spins are parallel out to 2.77 Å, and opposed in all of the Co2–Co3 pairs at 3.73 Å and in none of the Co2–Co2 pairs at 3.77 Å.", "This is the lowest state found from 29 collinear starts. The list's distances and energies, per Co, are from rougher runs with fewer k-points, on the structure relaxed from parallel spins. With the two compared states relaxed and with the full k-points, this state lies 6.3 meV per Co below parallel spins. The list leaves out further states, from +33 up."]}}